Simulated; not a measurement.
{"material": "amorphous Si₂N₂O", "defect": "P in place of O", "method": "These results are calculated by density functional theory, in the hybrid HSE06 unless a key names another functional. The film is modelled by 6 periodic cells, with no surface, which were chosen from 32 for a low energy, a wide gap and few dangling bonds. First the learned potential PET-MAD-S 1.6 quenched 1 from the melt at about 60 K/ps, with springs to keep hot anions from pairing; learned NEP potentials quenched 5 from the melt at about 4 K/ps and a chosen density, with springs against gas molecules, and the learned PET-MAD-S 1.6 annealed those. r²SCAN then aged each by keeping whichever of over 100 local disturbances lowered it, and r²SCAN+rVV10 relaxed it to zero stress. Plain r²SCAN then relaxed its atoms once more. Each site is a random O atom of a cell. The film only relaxes about the defect, and isn't melted or annealed with it, so an impurity that was there during growth may be bonded otherwise. Our plane-wave PAW DFT code relaxed each charge at fixed volume and spin, first in r²SCAN (500 eV) from distorted starts and from the neighbouring charges' structures, and then in HSE06 (450 eV) from the best of those, at the k-point (¼, ¼, ¼), with Γ too for the band edges. Spin–orbit coupling and zero-point motion are left out. Charged cells have Kumagai and Oba's correction, and vertical levels that of Gake et al., both in our own code, with the film's dielectric constants from perturbation theory in r²SCAN, at Γ in one to three of its cells.", "known_error": "In our tests, mostly on vacancies, H and main-group guests in oxides and nitrides, a site's thermodynamic level in HSE06 moved by 0.05 eV in VASP at the same structures (root mean square), by 0.2 in a cell four times as large, and by 0.2 with 60% more starts, which moved a mean of six sites by 0.1. Most hardly moved, and a few by 1 eV or more. Those starts moved HSE06's vertical levels by 0.4 eV, and formation energies in both HSE06 and r²SCAN by 0.2, apart from two sites in Si₃N₄. Where we compared them, HSE06's gaps of such cells lay from about 1.5 eV under measured ones (SiO₂ and AlN) to about 1 over (Nb₂O₅), so whether a level near an edge is in a real film's gap isn't settled.", "check_against_measurements": "We found no measured level of an identified defect in an amorphous nitride. In HSE06, eleven vertical levels in amorphous oxides were 0.9 eV from measured absorption, photoemission and detrapping energies (root mean square), which misses our bar of 0.6, though an absorption also has the attraction that these leave out. The error in a change was 1.2 eV, against 2.1 for predicting none. HSE06's thermodynamic levels in two silicate glasses failed against redox potentials in melts: under 80% of pairs were in order, and changes were worse than predicting none. A melt compensates each charge and these cells don't, and the errors follow the defect's charge, by about 1 eV for each unit.", "definitions": "A level is the Fermi level at which two relaxed charges are equal in energy, whatever barrier lies between them. A vertical level keeps the atoms of its first charge, and has no attraction between electron and hole. Each method's edges are its own highest filled and lowest empty levels of the same cell with nothing added. They can be tail states, and they and the film's own traps can lie on the miscoordinated atoms that a fast quench leaves. U is the level at which a charge gains an electron less that at which it loses one. It is given only at sites where every carrier is on or beside the defect, so its mean needn't be the difference of the mean levels. A carrier counts as spread if under about half of it lies in a sphere of 15 atoms' volume. So small a cell can't hold a shallow, hydrogen-like state. A state with no unpaired electron is spin-restricted. Each method has its own state of each charge, which is the lowest that it found, except that one with a spread carrier has to be 0.7 eV lower to count, and one with a carrier trapped elsewhere 0.5 eV. Charges that weren't tried can be lower, as the film itself can trap further carriers. A bond is any contact within 0.45 Å of the covalent radii's sum that no third atom bridges at over 80°. Formation energies have the Fermi level at the method's own valence edge, and exchange atoms with black P and O₂ molecules. They leave out what the glass itself gained, where undoing the defect shows a gain. An atom's spin or share is that in its Voronoi cell.", "charges_tried": ["+1", "0", "−1"], "site": "2 of 6", "place_angstrom": [4.24, 11.06, 7.78], "bonds_of_the_O_that_was_there_in_r2scan": "Si at 1.58, Si at 1.61 Å", "the_host_cells_atoms_by_number_of_bonds_in_r2scan": {"N": {"3": 44}, "O": {"2": 21, "3": 1}, "Si": {"4": 43, "5": 1}}, "structure_before_relaxing_made_from_the_r2scan_host": {"lattice_angstrom": [[11.263, -0.016, 0.034], [-0.017, 10.903, 0.056], [0.034, 0.056, 10.665]], "positions_angstrom": {"N1": [6.02, 0.72, 3.54], "N2": [8.65, 7.94, 7.77], "N3": [4.71, 7.51, 4.01], "N4": [7.74, 3.04, 8.18], "N5": [6.32, 3.41, 5.76], "N6": [2.37, 7.29, 5.45], "N7": [6.5, 10.7, 0.97], "N8": [9.62, 5.68, 1.91], "N9": [10.69, 3.6, 8.2], "N10": [6.73, 6.62, 5.93], "N11": [1.25, 10.53, 1.09], "N12": [2.36, 8.03, 0.31], "N13": [1.79, 3.39, 8.07], "N14": [4.74, 6.95, 9.86], "N15": [2.64, 7.97, 8.29], "N16": [6.69, 5.69, 8.48], "N17": [4.61, 8.49, 6.54], "N18": [7.08, 6.24, 0.83], "N19": [3.99, 10.61, 2.2], "N20": [11.16, 1.14, 9.6], "N21": [6.16, 3.87, 10.51], "N22": [10.05, 3.63, 3.53], "N23": [0.13, 8.1, 6.72], "N24": [7.45, 0.67, 6.04], "N25": [9.88, 1.01, 4.5], "N26": [3.45, 3.3, 0.99], "N27": [0.91, 2.76, 0.24], "N28": [10.05, 10.53, 7.37], "N29": [9.3, 9.41, 5.38], "N30": [0.41, 9.38, 9.29], "N31": [7.08, 8.58, 10.02], "N32": [9.05, 10.04, 9.87], "N33": [0.37, 3.45, 5.36], "N34": [3.88, 5.75, 7.33], "N35": [4.93, 4.99, 4.56], "N36": [2.87, 6.47, 2.73], "N37": [0.07, 6.18, 4.13], "N38": [4.34, 9.75, 10.13], "N39": [4.14, 2.52, 3.79], "N40": [4.3, 4.11, 8.98], "N41": [4.5, 10.82, 5.25], "N42": [9.05, 2.83, 6.14], "N43": [6.81, 9.15, 4.66], "N44": [0.33, 7.7, 1.61], "O45": [0.87, 5.58, 6.73], "O46": [2.13, 9.99, 6.81], "O47": [8.67, 4.71, 10.08], "O48": [5.34, 8.25, 1.4], "O49": [2.15, 9.01, 3.32], "O50": [10.62, 1.09, 1.84], "O51": [9.45, 7.24, 10.31], "O52": [1.65, 5.37, 0.57], "O53": [6.55, 0.19, 8.98], "O54": [9.15, 7.69, 3.39], "O55": [7.66, 3.94, 2.01], "O56": [3.64, 3.22, 6.32], "O57": [5.13, 4.85, 2.14], "O58": [8.9, 5.35, 7.1], "O59": [8.79, 10.11, 2.89], "O60": [8.21, 1.54, 2.19], "O61": [2.38, 0.68, 3.57], "O62": [4.5, 1.57, 9.88], "O63": [5.68, 2.27, 1.63], "O64": [7.86, 5.13, 4.17], "O65": [1.39, 3.97, 2.74], "Si66": [9.17, 3.78, 7.54], "Si67": [4.98, 9.83, 1.1], "Si68": [5.76, 7.96, 5.31], "Si69": [3.78, 10.08, 6.59], "Si70": [7.27, 4.25, 9.29], "Si71": [7.35, 10.28, 10.2], "Si72": [10.47, 6.95, 2.75], "Si73": [2.31, 10.43, 2.49], "Si74": [4.16, 0.69, 3.67], "Si75": [7.44, 2.35, 6.53], "Si76": [3.55, 8.22, 9.74], "Si77": [7.74, 6.49, 7.34], "Si78": [1.84, 6.79, 1.35], "Si79": [8.65, 8.37, 9.45], "Si80": [8.77, 5.95, 0.44], "Si81": [2.97, 7.76, 3.92], "Si82": [6.52, 4.7, 1.21], "Si83": [4.6, 3.12, 10.29], "Si84": [6.26, 10.78, 5.0], "Si85": [4.7, 3.4, 5.12], "Si86": [1.82, 3.86, 1.15], "Si87": [3.39, 7.29, 6.86], "Si88": [8.44, 8.99, 4.02], "Si89": [8.8, 4.58, 2.96], "Si90": [10.44, 10.63, 9.03], "Si91": [3.3, 4.08, 7.65], "Si92": [0.54, 2.77, 9.19], "Si93": [6.69, 1.04, 2.08], "Si94": [9.17, 0.13, 5.87], "Si95": [4.92, 0.19, 9.16], "Si96": [4.42, 5.98, 3.3], "Si97": [4.96, 5.7, 8.7], "Si98": [6.57, 5.06, 5.15], "Si99": [0.39, 1.11, 0.57], "Si100": [9.43, 0.71, 2.86], "Si101": [6.05, 7.44, 0.16], "Si102": [0.29, 4.42, 3.88], "Si103": [0.62, 4.0, 6.96], "Si104": [0.92, 8.96, 0.34], "Si105": [0.73, 6.83, 5.68], "Si106": [1.29, 8.92, 7.8], "Si107": [9.85, 8.82, 6.84], "Si108": [4.48, 3.11, 2.29], "Si109": [10.15, 2.64, 4.91], "P110": [4.24, 11.06, 7.78]}}, "gap_in_hse06_ev": 4.63, "gap_in_r2scan_ev": 3.67, "levels": [{"charges": "+1/0", "above_valence_edge_in_hse06_ev": 1.57, "below_conduction_edge_in_hse06_ev": 3.06, "above_valence_edge_in_r2scan_ev": 0.84}, {"charges": "0/−1", "above_valence_edge_in_hse06_ev": 1.68, "below_conduction_edge_in_hse06_ev": 2.95, "above_valence_edge_in_r2scan_ev": 1.07}], "vertical_levels": [{"from_charge": "+1", "to_charge": "0", "above_valence_edge_in_hse06_ev": 3.9, "below_conduction_edge_in_hse06_ev": 0.73}, {"from_charge": "0", "to_charge": "+1", "above_valence_edge_in_hse06_ev": -0.22, "below_conduction_edge_in_hse06_ev": 4.85, "notes_on_hse06": ["Here it lies within the valence band."]}, {"from_charge": "0", "to_charge": "−1", "above_valence_edge_in_hse06_ev": 3.36, "below_conduction_edge_in_hse06_ev": 1.27}], "u_by_charge_in_hse06_ev": {"0": 0.11}, "states_in_hse06": [{"charge": "+1", "unpaired_electrons": 0, "carriers": "on or beside the defect", "lowest_of_the_charges_tried_at_fermi_levels": "below 1.57 eV", "formation_energy_in_r2scan_ev": 6.59, "correction_included_in_hse06_ev": 0.37, "bonds_of_the_added_P": "N at 1.93, Si at 2.14, Si at 2.23 Å", "new_bonds_between_anions": ["N41–P110 at 1.93 Å"], "other_minima": [{"uncorrected_energy_over_this_in_hse06_ev": 1.16, "unpaired_electrons": 2}], "unpaired_electrons_tried_in_either_method": [0, 2], "starts": {"HSE06": 2, "r²SCAN": 13}, "largest_force_ev_per_angstrom": 0.02, "relaxed_positions_of_atoms_that_moved_over_0.15_angstrom": {"N41": [4.6, 10.99, 5.56], "O46": [1.97, 9.88, 6.73], "O56": [3.46, 3.49, 6.16], "O60": [8.16, 1.56, 2.36], "O61": [2.45, 0.58, 3.72], "Si69": [3.59, 9.94, 6.6], "Si95": [5.07, 0.23, 9.04], "P110": [4.16, 11.91, 7.2]}}, {"charge": "0", "unpaired_electrons": 1, "carriers": "on or beside the defect", "lowest_of_the_charges_tried_at_fermi_levels": "above 1.57 eV and below 1.68 eV", "formation_energy_in_r2scan_ev": 7.44, "bonds_of_the_added_P": "Si at 2.12, Si at 2.15 Å", "atoms_with_most_spin": [{"atom": "P110", "spin": 0.75}], "unpaired_electrons_tried_in_either_method": [1], "starts": {"HSE06": 1, "r²SCAN": 16}, "largest_force_ev_per_angstrom": 0.027, "relaxed_positions_of_atoms_that_moved_over_0.15_angstrom": {"O46": [2.03, 9.82, 6.66], "O56": [3.49, 3.41, 6.22], "O62": [4.65, 1.56, 10.19], "P110": [3.7, 11.82, 7.66]}}, {"charge": "−1", "unpaired_electrons": 0, "lowest_of_the_charges_tried_at_fermi_levels": "above 1.68 eV", "formation_energy_in_r2scan_ev": 8.5, "correction_included_in_hse06_ev": 0.1, "bonds_of_the_added_P": "Si at 2.14, Si at 2.23, Si at 2.30 Å", "unpaired_electrons_tried_in_either_method": [0], "starts": {"HSE06": 1, "r²SCAN": 8}, "largest_force_ev_per_angstrom": 0.021, "relaxed_positions_of_atoms_that_moved_over_0.15_angstrom": {"N1": [5.77, 0.48, 3.8], "N6": [2.42, 7.44, 5.41], "N11": [1.05, 10.55, 1.0], "N19": [3.85, 10.68, 1.99], "N24": [7.73, 0.73, 6.0], "N25": [10.08, 1.03, 4.52], "N29": [9.45, 9.41, 5.37], "N36": [2.92, 6.63, 2.76], "N38": [4.4, 9.8, 9.93], "N39": [4.04, 2.4, 3.84], "N41": [3.69, 9.88, 4.62], "N43": [6.91, 9.13, 4.88], "O45": [1.01, 5.6, 6.64], "O46": [2.12, 9.99, 7.02], "O49": [2.01, 8.97, 3.01], "O50": [10.37, 1.17, 1.72], "O53": [6.74, 0.25, 9.13], "O60": [8.03, 1.51, 2.69], "O61": [2.2, 0.73, 3.33], "O63": [5.69, 2.2, 1.8], "Si69": [3.61, 9.85, 6.29], "Si71": [7.41, 10.27, 10.37], "Si73": [2.16, 10.44, 2.3], "Si74": [3.94, 0.46, 3.61], "Si81": [3.17, 8.22, 3.96], "Si84": [6.39, 10.76, 5.31], "Si93": [6.56, 0.92, 2.37], "Si94": [9.37, 0.13, 5.85], "Si95": [5.11, 0.22, 8.98], "P110": [4.86, 11.5, 6.86]}}]}